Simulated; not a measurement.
{"formula": "SrMgRu2Ge2", "space_group": "P4mm", "property": "optical response and colour of a metal", "method": {"name": "r²SCAN", "program": "dft", "known_error": "In our tests on 21 metals, its reflectance near 633 nm missed the measured one by 4 percentage points in the median, but by 19 to 28 in copper, TiN and AuAl₂, and in an earlier test by 38 in VN."}, "notes": ["The spectrum is that of independent particles, without local fields or spin–orbit coupling. The free electrons' damping isn't calculated, but taken as 0.1 eV. The transitions between bands are smeared by 0.1 eV, and their lifetimes, which would smooth peaks and dips, are left out.", "A reflectance is a flat surface's at normal incidence, and the colour is that of its mirror reflection in daylight. They and ε are means over polarisations. The film is free-standing and has that mean ε, and the sunlight is AM1.5G. The sphere is far smaller than the wavelength, and a value for a range is a mean over photon energy. The dip is the lowest clear local minimum from 390 to 750 nm, and its place is only rough.", "The lowest plasmon is taken as the first energy at which ε₁ rises through zero with an ε₂ under 2, or under 5 if that zero is sharp. The strongest peak of energy loss can lie far higher. Over 8 eV ε₁ often grazes zero, so the plasmon can be many eV wide, and another zero could have counted. Its energy hasn't been tested against measurement."], "structure": {"cell": {"a": 4.308, "c": 6.589}, "sites": [["Sr", "1a", 0, 0, 0], ["Mg", "1b", 0.5, 0.5, 0.3714], ["Ru", "2c", 0.5, 0, 0.645], ["Ge", "1a", 0, 0, 0.4774], ["Ge", "1b", 0.5, 0.5, 0.8409]], "relaxed_in": "r²SCAN", "starting_structure": "a calculated one from the Open Quantum Materials Database"}, "values": {"unscreened_plasma_energy_of_free_electrons_eV": 2.13, "least_unscreened_plasma_energy_over_polarisations_eV": 0.88, "polarisation_of_plasmon_and_onset": "across c", "lowest_plasmon_eV": 15.58, "interband_onset_eV": null, "reflectance_percent": {"450 nm": 39, "550 nm": 44, "633 nm": 41, "650 nm": 42}, "permittivity_at_633_nm": {"ε1": 5.8, "ε2": 13}, "dip_in_reflectance": {"wavelength_nm": 410, "reflectance_percent": 35}, "interband_ε2": {"0.5 eV": 8.3, "0.75 eV": 17, "1 eV": 23, "1.25 eV": 30, "1.5 eV": 16, "2 eV": 13, "3 eV": 8.8, "5 eV": 9.3}, "colour_CIELAB": {"L*": 72, "a*": -5, "b*": 4, "C*": 6}, "sunlight_absorbed_by_an_opaque_piece_percent": 54, "daylight_through_a_10_nm_film_percent": 31, "width_of_hyperbolic_range_eV": 0.04, "absorption_of_a_small_sphere_in_water_um2_per_um3": {"400 to 700 nm": 17, "700 to 1350 nm": 5.8}, "mean_interband_ε2_from_800_to_2500_nm": 20}, "ground_state": {"method": "r²SCAN", "program": "dft", "energy_above_hull_meV_per_atom": 53, "magnetic_order": "none"}, "notes_on_the_results": {"notes": ["The free electrons' plasma energy is 2.13 eV (2.5 across c and 0.9 along c). The plasmon is given for light polarised across c, where the crystal conducts best. That polarisation's ε₁ first rises through zero at 0.44 eV, but with an ε₂ of 16 that is too damped to count as a plasmon. The lowest zero that is sharp, or has little loss, is the plasmon at 15.58 eV.", "Up to 8 eV, the mean ε₂ of the transitions between bands has a local peak of 32 at 1.2 eV. For light polarised across c, the ε₂ of the transitions between bands is already over 1 at 0.3 eV, the lowest energy that is looked at, so no onset is given. A clear window, in which it stays under 1 just above the plasmon, is looked for only where the plasmon lies under 5 eV.", "At 633 nm, depending on the polarisation, it reflects 43% across c and 38% along c, a contrast of 5 points.", "The absorption of a small sphere of it in water has no strong, clear peak between 0.5 and 5 eV, but rises to 53 μm² per μm³ by 5 eV. The sphere's plasmon needs ε₁ near −3.5 and a small ε₂.", "From 3.84 eV to 4.43 eV, ε₁ is negative for one polarisation and positive for another, and that is the widest of several such stretches. But to count as hyperbolic it has to be larger in size than ε₂ in both, and no such range is 0.05 eV wide. Within that stretch it comes nearest at 4.00 eV, where ε is −0.85 + 9.7i across c and 6.5 + 8.1i along c."]}, "run_times": {"this_property": ["r²SCAN single point with independent-particle optics (6 atoms, 490 k-points, 245-point k-mesh for the optics, 93 bands, k·p interpolation between the k-points): 26 s on 4 vCPUs (AMD EPYC)."]}}